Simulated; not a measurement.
{"formula": "Ca2NbMoO6", "space_group": "P2_1/c", "property": "effective masses", "method": {"name": "r²SCAN+U without spin–orbit coupling or phonons, as the bare bands' conductivity masses, averaged over each edge's carriers at 300 K", "program": "The DFT code and BoltzTraP2 26.3.1"}, "notes": ["A carrier's mass is the harmonic mean over directions.", "The distance to the next band is the least at one k-point, among the states within 0.1 eV of the edge.", "The moments are held in their order, which a real crystal may have lost at 300 K. Another order, even of nearly the same energy, can halve or double a heavy mass.", "These masses can depend strongly on the U, and with the same U two codes differed by a quarter in one of our tests. Real carriers in such a crystal may hop as small polarons, which are left out.", "Coordinates of k are in the reciprocal axes of the conventional cell.", "The remaining notes are on the crystal's structure and ground state.", "A non-collinear magnetic order, of which none was calculated, may be lower.", "The gap in r²SCAN+U may be too narrow, but a U on Mo or W can also open a gap in a crystal that is really a metal.", "r²SCAN+U can choose the wrong magnetic order, or give one to a crystal that really has none."], "caution": "Some of these results are doubtful; see the notes after them.", "values": {"electron_mass_mₑ": 1.0, "electron_masses_by_direction_mₑ": {"along b": 0.58, "along a": 0.9, "normal to the ab plane": 16}, "electron_density_of_states_mass_mₑ": 1.6, "effective_density_of_conduction_states_at_300_K_per_cm3": 5.1e+19, "conduction_bottom_at": "Γ", "distance_to_the_next_conduction_band_of_its_spin_eV": 0.19, "hole_mass_mₑ": 3.7, "hole_masses_by_direction_mₑ": {"along b": 2.0, "at 2° from a": 3.4, "at 2° from the normal to the ab plane": 30}, "hole_density_of_states_mass_mₑ": 4.5, "effective_density_of_valence_states_at_300_K_per_cm3": 2.4e+20, "valence_top_at": "zone-boundary point k = (0.5, 0.5, −1)", "distance_to_the_next_valence_band_of_its_spin_eV": 0.16}, "structure": {"cell": {"a": 5.483, "b": 5.678, "c": 9.6, "beta": 125.04}, "sites": [["Ca", "4e", 0.2392, 0.0534, 0.7522], ["Nb", "2a", 0, 0, 0], ["Mo", "2d", 0.5, 0, 0.5], ["O", "4e", 0.1351, 0.211, 0.4447], ["O", "4e", 0.2457, 0.6932, 0.4521], ["O", "4e", 0.3414, 0.0365, 0.2422]], "relaxed_in": "r²SCAN+U (U = 2.7 eV on Mo)", "starting_structure": "a guess, made by putting other elements into a known structure and scaling its cell"}, "ground_state": {"method": "r²SCAN+U", "program": "dft", "energy_above_hull_meV_per_atom": 0, "magnetic_order": "antiferromagnetic"}, "notes_on_the_results": {"notes": ["The remaining notes are on the crystal's structure and ground state.", "In rougher runs, whose k-points may differ, another magnetic order lies only 0.5 meV per Mo above the one that is given, and has a gap in r²SCAN+U that is about 0.3 eV wider."], "on_the_method": {"known_error": "We have no test on magnets or on bands as narrow as its holes', whose masses depend strongly on the functional and the U, and whose real carriers often hop as small polarons."}}, "run_times": {"this_property": ["r²SCAN+U single point with band energies, 5 runs (20 atoms, 150 k-points, spin-polarised): from 35 s (bands at 110 k-points) to 59 s (bands at 320 k-points) on 16 vCPUs, summing to 3.9 min.", "BoltzTraP2, band interpolation and Boltzmann transport (20 atoms, 12 bands, 634 irreducible k-points): 9 s on 4 vCPUs (AMD EPYC).", "Together these used 63 vCPU-minutes."]}}